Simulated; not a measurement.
{"formula": "Yb2(C3H2O6)3·6H2O", "space_group": "R32", "property": "magnetic ground state among collinear orders", "method": {"name": "r²SCAN+rVV10", "program": "dft", "known_error": "On compounds of Ce, Yb and the actinides in our tests, it told rightly whether a magnet has a net moment or is an antiferromagnet in 29 of 41, and gave moments to 30 of 43 that have no magnetic order. Its competing phases and elements may have used any of our builds. Put on one zero, their energies agreed within 0.13 meV per atom in nine of ten, but about one magnetic run in fifty ended in another state."}, "notes": ["The moments are spins alone, and a site's is that within a sphere whose radius is about 0.4 of its atom's shortest bond.", "The values with spin–orbit coupling rest on a further run, with no atom moved and the spins started along c. All the others leave it out.", "r²SCAN binds trivalent Yb too weakly, by about 0.6 eV for each Yb atom beyond its usual error, and divalent YbCl₂ by 0.4, in our tests against measurement. It also puts Yb's filled 4f levels too high, which narrows the gap of a compound of divalent Yb or closes it.", "Beside the open 4f shell of trivalent Ce, Eu or Yb, the gap in r²SCAN+rVV10 usually opens at the 4f levels, and was 4 to 8 times too narrow in our tests on five oxides."], "caution": "Some of these results are doubtful; see the notes after them.", "values": {"magnetic_order": "ferromagnetic", "kind_of_order_is_decided_in_this_method": false, "net_moment_μB_per_formula_unit": 2.0, "magnetisation_T": 0.044, "site_moments_μB": {"Yb": 0.96}, "with_spin_orbit": {"sizes_of_spin_moments_μB": {"Yb": 0.88}, "net_spin_moment_μB_per_formula_unit": 1.83}, "without_it_on_the_same_k_points": {"sizes_of_spin_moments_μB": {"Yb": 0.96}, "net_spin_moment_μB_per_formula_unit": 2.0}, "list_of_orders_from_another_structure_or_filling": [{"order": "spins opposed in 1/3 of the Yb–Yb pairs at 6.11 Å and 1/3 at 6.81 Å", "energy_meV_per_magnetic_atom": -314}, {"order": "spins opposed in 1/3 of the Yb–Yb pairs at 6.11 Å and 2/3 at 6.81 Å", "energy_meV_per_magnetic_atom": -313}, {"order": "spins opposed in 2/3 of the Yb–Yb pairs at 6.11 Å and 1/3 at 6.81 Å", "energy_meV_per_magnetic_atom": -313}, {"order": "spins opposed in 2/3 of the Yb–Yb pairs at 6.11 Å and 2/3 at 6.81 Å", "energy_meV_per_magnetic_atom": -313}, {"order": "spins opposed in all of the Yb–Yb pairs at 6.11 Å and none at 6.81 Å", "energy_meV_per_magnetic_atom": -311}, {"order": "parallel spins", "energy_meV_per_magnetic_atom": 0}]}, "structure": {"cell": {"a": 9.512, "c": 20.134}, "sites": [["Yb", "6c", 0, 0, 0.2339], ["H", "18f", 0.0308, 0.1937, 0.6437], ["H", "18f", 0.0839, 0.241, 0.8674], ["H", "18f", 0.0712, 0.5109, 0.7945], ["C", "9d", 0.534, 0, 0], ["C", "18f", 0.0201, 0.6419, 0.0613], ["O", "18f", 0.0161, 0.1809, 0.1551], ["O", "18f", 0.0397, 0.7722, 0.7616], ["O", "18f", 0.0517, 0.1961, 0.3195], ["O", "18f", 0.0581, 0.5688, 0.2618]], "relaxed_in": "r²SCAN+rVV10", "starting_structure": "a measured one from the Crystallography Open Database"}, "ground_state": {"method": "r²SCAN+rVV10", "program": "dft", "energy_above_hull_meV_per_atom": 62}, "notes_on_the_results": {"notes": ["By their coarse meshes of k-points, the list's energies can be several meV off.", "The magnetic order is undecided, since the lowest states are too close to rank with confidence. One of them has opposed spins and no net moment, and the values are for another.", "This is the lowest state found from nine collinear starts. The list's distances and energies, per Yb, are from rougher runs with fewer k-points, on the structure to which parallel spins first relaxed. With the two compared states relaxed and with the full k-points, the best other state lies 0.5 meV per Yb higher. The list leaves out further states, from −311 up. In the list, the state at 0 is a metal.", "Parallel spins gain 310 meV per Yb by a distortion that changes the crystal's symmetry, to which an opposed order led, and the comparison allows for that. Much of that gain may come from another filling of the f orbitals, and not from the atoms' moves.", "A distortion to a lower symmetry shifts atoms by up to 0.02 Å, which is averaged out in the structure that is given. Before that averaging, Yb has 9 O at 2.28 to 2.41 Å.", "The list is from before parallel spins gained 310 meV per Yb, so its differences hold much of that gain, and aren't couplings of the spins."]}}